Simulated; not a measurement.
{"formula": "Na3Ca2UTe6", "space_group": "C2/m", "property": "altermagnetism and spin splitting", "method": {"name": "r²SCAN+rVV10", "program": "dft", "known_error": "Its classing of a given order agreed with a second analysis for all 137 antiferromagnets in our tests, so it is as sure as the calculated order and structure."}, "notes": ["The values leave out spin–orbit coupling.", "The remaining notes are on the crystal's structure and ground state.", "A partly filled 5f shell has several states in r²SCAN, and a calculation can end in one that is up to 0.1 eV per atom above the lowest, with another gap and another ranking of the magnetic orders.", "The moments on uranium are the spins alone, without the orbital moment, which opposes the spin and is usually as large or larger. The real moments on uranium, and their order, may be quite different, or they may vanish.", "With moments on an open 5f shell, the gap in r²SCAN+rVV10 was typically one to two thirds of HSE06's in our tests, both without spin–orbit coupling, which may narrow them.", "r²SCAN+rVV10 can choose the wrong magnetic order, or give one to a crystal that really has none."], "values": {"is_altermagnet": false, "largest_spin_moment_within_a_sphere_μB": 1.7}, "structure": {"cell": {"a": 7.718, "b": 13.366, "c": 7.805, "beta": 109.29}, "sites": [["Na", "2a", 0, 0, 0], ["Na", "4g", 0, 0.3302, 0], ["Ca", "4h", 0, 0.1665, 0.5], ["U", "2d", 0, 0.5, 0.5], ["Te", "4i", 0.2615, 0, 0.7353], ["Te", "8j", 0.238, 0.3408, 0.7372]], "relaxed_in": "r²SCAN+rVV10", "starting_structure": "a calculated one from the Alexandria database"}, "ground_state": {"method": "r²SCAN+rVV10", "program": "dft", "energy_above_hull_meV_per_atom": 0, "magnetic_order": "antiferromagnetic"}, "notes_on_the_results": {"notes": ["In the calculated order, spins are opposed in 2/3 of the U–U pairs at 7.72 Å and in all at 7.80 Å. The real crystal's pattern can be another.", "It isn't an altermagnet, since a translation takes one spin's atoms to the other's, which makes the two spins' bands the same at every k-point. None of the orders that were searched is one."]}}